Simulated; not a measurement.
{"formula": "Y2Te3", "space_group": "R-3m", "property": "point defect", "of": {"defect": "Mg on Y's site"}, "method": {"name": "DD-RSH-CAM supercell at one k-point, with the atoms held where r²SCAN+rVV10 left them after a search in PBEsol, and corrected for its size", "program": "VASP 6.6.1, with our DFT code for the band gap and the permittivities, and pydefect 0.10.1 for the correction", "known_error": "Four deep acceptors' levels were 0.4 to 1.2 eV deeper than measured."}, "notes": ["Charges from +3 to −1 were calculated, in a supercell of 50 atoms whose images lie 11.5 Å apart. There, at one mean-value k-point, away from Γ, VASP relaxed 14 defect structures with PBEsol, and then, with r²SCAN+rVV10, the best at each charge that the defect held. A relaxation stops, often at its first step in the second functional, once it is predicted to gain under 4 meV more in the first or 8 meV in the second, and that gain is counted. One that runs out of steps may have up to 50 meV left. The size correction (after Kumagai and Oba) uses a static permittivity of 7.7 to 17.2 by axis.", "Only the nearest neighbours are listed, so longer bonds may be left out.", "A shallow level's depth isn't the hybrid's own, since the model takes its mass and permittivity from the study in r²SCAN.", "The remaining notes are on the crystal's structure and ground state.", "The gap in r²SCAN+rVV10 is typically 20 to 30% too narrow, by our tests.", "With spin–orbit coupling a gap in r²SCAN+rVV10 is usually too narrow, so it needn't be nearer the real one than the gap without."], "caution": "The crystal's structure or ground state is in some doubt; see the notes after the results.", "values": {"host_band_gap_eV": 1.67, "stable_charges": [0, -1], "transition_levels": [{"charges": "0/-1", "above_valence_band_eV": 0.05, "below_conduction_band_eV": 1.62, "kind": "shallow acceptor"}]}, "structure": {"cell": {"a": 4.365, "c": 31.413}, "sites": [["Y", "6c", 0, 0, 0.3969], ["Te", "3a", 0, 0, 0], ["Te", "6c", 0, 0, 0.2196]], "relaxed_in": "r²SCAN+rVV10", "starting_structure": "a calculated one from the Alexandria database"}, "ground_state": {"method": "r²SCAN+rVV10", "program": "our DFT code", "energy_above_hull_meV_per_atom": 74, "magnetic_order": "none"}, "notes_on_the_results": {"notes": ["VASP then ran DD-RSH-CAM on two of the defect's structures and on the perfect cell, with the atoms held. Those are the states that were stable in r²SCAN or might become so, and the hybrid hasn't tested any other charge. The valence-band top is the perfect cell's highest level, moved by r²SCAN's step from its k-point to the true top, and the gap of 1.7 eV is DD-RSH-CAM's by our DFT code. These values leave out spin–orbit coupling, which narrows the ground state's gap by 0.21 eV. DD-RSH-CAM's share of exact exchange falls from 100% at short range to 12% at long range, which is the inverse of the crystal's electronic permittivity, and is half way between at 0.4 Å.", "As the Fermi level rises through the gap, the defect's charge goes from 0 to −1. (0/−1) is shallow: no deeper state of its hole was found, and a hydrogen-like model with a calculated band mass of 0.65 free-electron masses binds it by roughly 0.051 eV. No positive state was found to be stable in the gap.", "Counting from the valence-band top, the study from r²SCAN+rVV10's energies, in HSE06's gap of 1.5 eV, has (0/−1) shallow, about 0.051 eV from the valence-band top by a hydrogen-like model.", "At a charge of −1, it has 3 Te at 2.75 Å, where Y had 6 Te at 2.97 to 3.22 Å (of which 3 Te are now 3.58 to 3.70 Å away), and lies 0.7 Å off the site.", "The remaining notes are on the crystal's structure and ground state.", "The crystal lies 74 meV per atom above another structure of this formula, one from the Materials Project in space group Fddd."]}, "run_times": {"this_property": ["Our DFT code, r²SCAN DFPT permittivity and Born charges with their ground state (5 atoms, 100 k-points, 500-point k-mesh for the density and further k-points of its own for the field's response): 80 s on 4 vCPUs (Intel Xeon).", "Our DFT code, RPA@r²SCAN dielectric matrix at one q-point with its ground state (5 atoms, 4 k-points, 721 empty bands, 150 eV screening cutoff): 6 s on 16 vCPUs (Intel Xeon).", "Our DFT code, DD-RSH-CAM single point (5 atoms, 100 k-points): 82 s on 16 vCPUs (Intel Xeon).", "Our DFT code, DD-RSH-CAM's screened stand-in single point with band energies (5 atoms, 100 k-points, bands at 4 k-points): 65 s on 16 vCPUs (Intel Xeon).", "Our DFT code, r²SCAN single point, 2 runs (5 atoms): 5 s (64 k-points) and 9 s (338 k-points) on 4 vCPUs (Intel Xeon).", "Our DFT code, r²SCAN single point with band energies, 4 runs (5 atoms): from 7 s (64 k-points, bands at 19 k-points) to 9 s (64 k-points, bands at 49 k-points) on 4 vCPUs (Intel Xeon), summing to 31 s.", "Our DFT code, HSE06 single point with band energies (5 atoms, 100 k-points, bands at 4 k-points): 80 s on 16 vCPUs (Intel Xeon).", "Our DFT code, r²SCAN DFPT Γ-point phonons, permittivity and Born charges with their ground state (5 atoms, 100 k-points, 500-point k-mesh for the density and further k-points of its own for the field's response): 71 s on 16 vCPUs (Intel Xeon).", "pydefect, finite-size charge corrections, 19 runs: 1 to 3 s each on 4 vCPUs (AMD EPYC), summing to 38 s.", "Its runs, timed or not, include those on the perfect crystal, and the semilocal search for the defect's structures."]}}